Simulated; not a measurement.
{"formula": "Cs2Sb2O5", "space_group": "P1", "property": "relaxed structure and formation energy", "method": {"name": "r²SCAN", "program": "dft", "known_error": "On oxides and halides in our tests, it missed measured formation enthalpies by 0.07 eV per atom and volumes by 1% on average. Its competing phases and elements may have used any of our builds. Put on one zero, their energies agreed within 0.13 meV per atom in nine of ten, but about one magnetic run in fifty ended in another state."}, "notes": ["The values with spin–orbit coupling rest on a further run, with no atom moved. All the others leave it out.", "The hull is built from a list of measured and predicted phases of these elements, in the same method. Most of those were relaxed by a learned potential and then loosely by DFT, which in a few left the potential's cell as it was.", "A label such as Cs1 counts that element's sites, in the structure's order.", "The formation energy is relative to bcc Cs, rhombohedral Sb and O₂ molecules.", "Our list of phases has no other structure of this formula, so none was compared.", "The gap in r²SCAN is typically 20 to 30% too narrow, by our tests."], "caution": "Some of these results are doubtful; see the notes after them.", "structure": {"cell": {"a": 5.51, "b": 7.024, "c": 6.793, "alpha": 61.77, "beta": 70.68, "gamma": 63.67}, "sites": [["Cs", "1a", 0, 0, 0], ["Cs", "1a", 0.2176, 0.2833, 0.3035], ["Sb", "1a", 0.4138, 0.5639, 0.6015], ["Sb", "1a", 0.7716, 0.7373, 0.7112], ["O", "1a", 0.0751, 0.4621, 0.8344], ["O", "1a", 0.0899, 0.8516, 0.5184], ["O", "1a", 0.5117, 0.5534, 0.8645], ["O", "1a", 0.5838, -0.0389, 0.8322], ["O", "1a", 0.6647, 0.7788, 0.4447]], "relaxed_in": "r²SCAN", "before_relaxation": {"source": "a guess, made by putting other elements into a known structure and scaling its cell", "space_group": "P1", "cell": {"a": 5.864, "b": 6.04, "c": 6.501, "alpha": 69.67, "beta": 67.73, "gamma": 62.35}, "sites": [["Cs", "1a", 0, 0, 0], ["Cs", "1a", 0.2587, 0.2735, 0.2419], ["Sb", "1a", 0.441, 0.508, 0.59], ["Sb", "1a", 0.7858, 0.7604, 0.6754], ["O", "1a", 0.0549, 0.4838, 0.8416], ["O", "1a", 0.1178, 0.8473, 0.4687], ["O", "1a", 0.4903, 0.6017, 0.8451], ["O", "1a", 0.5834, 0.0744, 0.799], ["O", "1a", 0.735, 0.7097, 0.4051]]}}, "values": {"formation_energy_eV_per_atom": -1.643, "energy_above_hull_meV_per_atom": 31, "cohesive_energy_eV_per_atom": 3.94, "band_gap_eV": 3.88, "gap_is_direct": false, "least_direct_gap_eV": 4.0, "density_g_per_cm3": 4.77, "volume_Å3_per_atom": 22.79, "magnetic_order": "none", "formation_energy_with_spin_orbit_eV_per_atom": -1.636, "band_gap_with_spin_orbit_eV": 3.85, "least_direct_gap_with_spin_orbit_eV": 3.99, "dimensions_of_bonding": 3, "is_polar": true, "nearest_neighbours_Å": {"Sb–O": 1.85, "Cs–O": 2.97}, "neighbours": {"Cs1": "8 O at 2.97 to 3.71 Å [1 more O at 4.25 Å]", "Cs2": "6 O (4 at 2.97 to 3.19 and 2 at 3.76 to 3.89 Å) [1 more O at 4.09 Å]", "Sb1": "4 O (2 at 1.99 and 2 at 2.16 Å) [SbO₄, all to one side, with angles of 76 to 153°]", "Sb2": "5 O at 1.85 to 2.05 Å [SbO₅ trigonal bipyramid]", "O1": "2 Sb at 1.94 and 2.16 Å (100° apart) and 2 Cs at 3.06 and 3.07 Å", "O2": "2 Sb at 1.99 and 2.04 Å (102° apart) and 3 Cs (1 at 2.97, 1 at 3.31 and 1 at 3.71 Å)", "O3": "2 Sb at 1.99 and 2.05 Å (102° apart) and 3 Cs (1 at 3.05, 1 at 3.44 and 1 at 3.49 Å)", "O4": "1 Sb at 1.85 Å and 3 Cs (1 at 2.97, 1 at 3.04 and 1 at 3.89 Å)", "O5": "2 Sb at 1.94 and 2.16 Å (100° apart) and 3 Cs (1 at 3.06, 1 at 3.19 and 1 at 3.76 Å)"}, "shortest_distances_of_other_pairs_Å": {"Sb–Sb": 3.14, "Cs–Sb": 3.99}, "lowest_mixture_of_other_formulas": [{"formula": "CsSbO3", "space_group": "R-3", "share_of_atoms": 0.556, "formation_energy_eV_per_atom": -1.705, "structure_is_by_analogy": true}, {"formula": "CsSbO2", "space_group": "C2/c", "share_of_atoms": 0.444, "formation_energy_eV_per_atom": -1.635, "structure_is_from": "the Materials Project"}], "energy_above_that_mixture_meV_per_atom": 31}, "notes_on_the_results": {"notes": ["DFT reaches this structure both by itself and after a learned potential has taken the relaxation's first steps. No distortion of lower symmetry was looked for, except any that an order of spins or orbitals brings, so the crystal may be unstable against one.", "The crystal's relaxation moved far from the starting structure.", "Through its 4 O, Sb1 shares edges with 2 Sb. Through its 5 O, Sb2 shares edges with 2 Sb. That count leaves out Cs.", "No moments survive from a start with parallel spins.", "The band gap is indirect, from a point near k = (0.19, 0.43, −0.18) to the zone-boundary point k = (0, 0, 0.5). The least direct gap lies at the zone-boundary point k = (0, 0, 0.5). Here k is in the reciprocal axes of the conventional cell."]}, "run_times": {"relaxation_and_ground_state": ["The learned potential PET-MAD, first guess at the structure, which DFT may not use (9 atoms): 18 s on 4 vCPUs (Intel Xeon).", "r²SCAN single point, 3 runs (9 atoms): from 7 s (36 k-points) to 27 s (60 k-points, spin-polarised) on 4 vCPUs (Intel Xeon), summing to 56 s.", "r²SCAN single point (9 atoms, 240 k-points): 7 s on 16 vCPUs (AMD EPYC).", "r²SCAN relaxation, 2 runs (9 atoms, 48 k-points): 7 s (12 steps) and 17 s (10 steps) on 16 vCPUs.", "r²SCAN relaxation (9 atoms, 36 k-points, 2 steps): 11 s on 4 vCPUs (Intel Xeon).", "r²SCAN single point with band energies (9 atoms, 48 k-points, bands at 149 k-points): 17 s on 16 vCPUs (Intel Xeon).", "r²SCAN single point with band energies, 2 runs (9 atoms, 48 k-points): 16 s (bands at 15 k-points) and 18 s (bands at 22 k-points) on 4 vCPUs (Intel Xeon).", "r²SCAN+SOC single point with band energies (9 atoms, 36 k-points, bands at 15 k-points): 12 s on 16 vCPUs (Intel Xeon).", "Together these used 24 vCPU-minutes."]}}